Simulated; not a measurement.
{"formula": "InGaO3", "space_group": "R-3", "property": "Seebeck coefficient against doping and temperature", "of": {"carriers": "holes"}, "method": {"name": "Boltzmann equation at a constant relaxation time, on r²SCAN's bands with spin–orbit coupling", "program": "The DFT code and BoltzTraP2 26.3.1"}, "notes": ["BoltzTraP2 interpolated the bands from 252 k-points that symmetry leaves distinct, and misses further points near the edges by about 3 meV.", "Each mass is that of one parabolic band with as many holes and the same conductivity or Seebeck coefficient.", "The values without an axis are for grains of all orientations side by side.", "While one sign of carrier conducts, the coefficient depends on how the relaxation time changes with energy, and not on its length. The second set of values has scattering in proportion to the density of states, which in doped crystals missed measurements by more, nearly always falling short, and sometimes had the wrong sign.", "Doping only moves the Fermi level in the static crystal's bands, which is crude at 10²¹ per cm³. Phonon drag and polarons are left out, and whether the crystal can be so doped or so heated isn't calculated.", "The remaining notes are on the crystal's structure and ground state.", "The gap of an oxide of Zn, Cd, In or tetravalent Sn in r²SCAN is often half the real one."], "caution": "Some of these results are doubtful; see the notes after them.", "values": {"net_doping_per_cm3": [1e+18, 1e+19, 1e+20, 1e+21], "seebeck_coefficient_microvolt_per_K": {"300 K": [768, 570, 371, 177], "600 K": [844, 646, 448, 252], "900 K": [891, 693, 495, 298]}, "seebeck_coefficient_with_scattering_by_density_of_states_microvolt_per_K": {"300 K": [735, 536, 339, 145], "600 K": [803, 605, 407, 210], "900 K": [852, 654, 456, 259]}, "seebeck_coefficient_by_axis_microvolt_per_K": {"a": {"300 K": [761, 563, 365, 171], "600 K": [841, 642, 444, 249], "900 K": [892, 694, 496, 300]}, "c": {"300 K": [777, 578, 380, 185], "600 K": [848, 650, 452, 256], "900 K": [890, 692, 494, 297]}}, "conductivity_over_relaxation_time_1e18_per_ohm_m_s": {"300 K": [0.011, 0.11, 1.1, 9.9], "600 K": [0.0076, 0.076, 0.76, 7.2], "900 K": [0.0058, 0.058, 0.58, 5.6]}, "conductivity_over_relaxation_time_by_axis_1e18_per_ohm_m_s": {"a": {"300 K": [0.0091, 0.091, 0.9, 8.2], "600 K": [0.0062, 0.062, 0.61, 5.8], "900 K": [0.0047, 0.047, 0.47, 4.5]}, "c": {"300 K": [0.014, 0.14, 1.4, 13], "600 K": [0.011, 0.11, 1.0, 10], "900 K": [0.0081, 0.081, 0.81, 7.8]}}, "fermi_level_below_the_valence_band_top_eV": {"300 K": [-0.18, -0.12, -0.06, 0.01], "600 K": [-0.41, -0.29, -0.17, -0.04], "900 K": [-0.66, -0.48, -0.3, -0.12]}, "conductivity_mass_in_electron_masses": {"300 K": [2.6, 2.6, 2.7, 2.9], "600 K": [3.7, 3.7, 3.7, 3.9], "900 K": [4.8, 4.8, 4.8, 5.0]}, "seebeck_mass_in_electron_masses": {"300 K": [8.4, 8.4, 8.3, 7.9], "600 K": [7.6, 7.6, 7.6, 7.5], "900 K": [7.3, 7.3, 7.3, 7.2]}, "highest_power_factor_over_relaxation_time_1e10_W_per_m_K2_s": {"300 K": 31, "600 K": 46, "900 K": 50}, "doping_at_that_power_factor_per_cm3": {"300 K": 1e+21, "600 K": 1e+21, "900 K": 1e+21}, "seebeck_coefficient_at_that_power_factor_microvolt_per_K": {"300 K": 177, "600 K": 252, "900 K": 298}, "gap_of_these_bands_eV": 2.43}, "structure": {"cell": {"a": 5.226, "c": 14.113}, "sites": [["In", "6c", 0, 0, 0.1382], ["Ga", "6c", 0, 0, 0.3504], ["O", "18f", 0.0223, 0.3797, 0.9216]], "relaxed_in": "r²SCAN", "starting_structure": "a calculated one from the Alexandria database"}, "ground_state": {"method": "r²SCAN", "program": "dft", "energy_above_hull_meV_per_atom": 44, "magnetic_order": "none"}, "notes_on_the_results": {"notes": ["The bands have a gap of 2.43 eV, against a gap of 2.43 eV without spin–orbit coupling.", "Within 0.3 eV of their top, the valence bands have maxima at a point near k = (0.19, 0.17, 0.13) (one valley), at the zone-boundary point k = (0, 0.5, 1) (3 valleys, 0.10 eV lower), at a point near k = (0.23, 0.08, 0) (6 valleys, 0.12 eV lower), at the zone-boundary point k = (0, 0.5, 1) (3 valleys, 0.17 eV lower) and further off at other points. Here k is in the reciprocal axes of the conventional cell. Valleys with a barrier of under 15 meV between them count as one.", "The highest power factor is sought among the dopings of 10¹⁷ to 10²¹ per cm³ that give the coefficient the carriers' own sign, and leave the Fermi level within 0.5 eV of the gap. At 300, 600 and 900 K it is still rising at one of those limits.", "The remaining notes are on the crystal's structure and ground state.", "The crystal lies 44 meV per atom above another structure of this formula, a measured one (COD 4031807) in space group P6_3/mmc."], "on_the_method": {"known_error": "In our only tests with gaps over 1 eV in r²SCAN, on three oxides and TiCoSb, whose gaps reach 2.2 eV, it fell short of all 14 measured coefficients, typically by a third."}}, "run_times": {"this_property": ["r²SCAN+SOC single point with band energies, 3 runs (10 atoms, 98 k-points): from 10 s (bands at 60 k-points) to 21 s (bands at 204 k-points) on 16 vCPUs (AMD EPYC), summing to 43 s.", "BoltzTraP2, band interpolation and Boltzmann transport (10 atoms, 10 bands, 252 irreducible k-points): 9 s on 4 vCPUs (Intel Xeon).", "BoltzTraP2, band interpolation and search for valleys (10 atoms, 10 bands, 252 irreducible k-points): 4 s on 4 vCPUs (Intel Xeon).", "Together these used 12 vCPU-minutes."]}}